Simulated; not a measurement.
{"formula": "IrSbS", "space_group": "Pbca", "property": "point defect", "of": {"defect": "Ir vacancy"}, "method": {"name": "r²SCAN supercell at one k-point, searched from several starting structures in PBEsol, corrected for its size, and set against HSE06's band edges", "program": "VASP 6.6.1, with our DFT code for the band edges and the permittivity, and pydefect 0.10.1 for the correction"}, "notes": ["Charges from +3 to −3 were calculated, in a supercell of 96 atoms whose images lie 12.3 Å apart. There, at one mean-value k-point, away from Γ, VASP relaxed 20 defect structures with PBEsol, and then, with r²SCAN, the best at each charge that the defect held. A relaxation stops, often at its first step in the second functional, once it is predicted to gain under 4 meV more in the first or 8 meV in the second, and that gain is counted. One that runs out of steps may have up to 50 meV left. The size correction (after Kumagai and Oba) uses a static permittivity of 17.3 to 19.3 by axis.", "This method has missed carriers that trap themselves on low-spin Co in its oxides, so it may miss one on Ir here, and a level near a band edge may in truth be deeper.", "Each charge's spin was chosen at a k-point that splits degenerate levels, and in PBEsol unless another came close there, so a higher one may be the true one.", "The remaining notes are on the crystal's structure and ground state.", "The gap in r²SCAN is typically 20 to 30% too narrow, by our tests."], "caution": "Some of these results are doubtful; see the notes after them.", "values": {"host_band_gap_eV": 2.08, "stable_charges": null, "transition_levels": [{"charges": "0/-1", "above_valence_band_eV": 0.89, "below_conduction_band_eV": 1.2}, {"charges": "-1/-2", "above_valence_band_eV": 1.42, "below_conduction_band_eV": 0.67}, {"charges": "-2/-3", "above_valence_band_eV": 1.72, "below_conduction_band_eV": 0.36}], "formation_energy_with_fermi_level_at_valence_band_top_eV": {"0": 2.13, "-1": 3.02, "-2": 4.44, "-3": 6.16}, "formation_energy_with_fermi_level_in_mid_gap_eV": 1.98, "growth_for_these_energies": {"favours_the_defect": "most", "chemical_potentials_from_elements_at_0_K_eV": {"Ir": -1.2}, "in_equilibrium_with": ["solid IrSb₃ from the Materials Project", "solid Sb₂S₃ from the Materials Project"]}, "opposite_growth": {"chemical_potentials_from_elements_at_0_K_eV": {"Ir": 0.0}, "in_equilibrium_with": ["elemental Ir"], "adds_to_formation_energy_eV": 1.2}, "unpaired_electrons": {"0": 1, "-1": 0, "-2": 1, "-3": 0}, "capture_of_a_carrier": {"charge_before": 0, "captures": "electron", "zero_phonon_line_eV": 1.2, "relaxation_energy_eV": 0.15, "mean_phonon_energy_meV": 20, "huang_rhys_factor": 7.7, "classical_barrier_to_nonradiative_capture_eV": 1.75, "emission_peak_if_radiative_eV": 1.04, "emission_width_at_300_K_eV": 0.22}}, "structure": {"cell": {"a": 6.074, "b": 6.159, "c": 12.189}, "sites": [["Ir", "8c", 0.0102, 0.1755, 0.1202], ["Sb", "8c", 0.118, 0.061, 0.3203], ["S", "8c", 0.1226, 0.6905, 0.5675]], "relaxed_in": "r²SCAN", "starting_structure": "a guess, made by putting other elements into another crystal's structure, and relaxing or resizing it with learned potentials"}, "ground_state": {"method": "r²SCAN", "program": "our DFT code", "energy_above_hull_meV_per_atom": 0, "magnetic_order": "none"}, "notes_on_the_results": {"notes": ["Aligned by the mean electrostatic potential, HSE06's valence-band top lies 0.47 eV below r²SCAN's, and its conduction-band bottom 0.20 eV above r²SCAN's, whose gap is 1.42 eV with the supercell's settings. These values leave out spin–orbit coupling, which hardly changes the ground state's gap. Unless it is said below, a deep level stays put while those edges move, so its depth changes by that edge's shift.", "It isn't clear whether one of its orbitals shifts with a band edge from r²SCAN to HSE06, which leaves its donor level (between 1.64 and 2.08 eV below the conduction-band bottom) unsettled.", "At a charge of +1, with two unpaired electrons and 56% of the atoms' spin on two Sb, three Ir and two S, its 3 nearest S (at first 2.43 to 2.46 Å away) move about 0.05 Å outwards, and its 3 nearest Sb (at first 2.59 to 2.62 Å away) move by under 0.05 Å on average. At a charge of 0, with one unpaired electron and 52% of the atoms' spin on two Sb and two Ir, its 3 nearest S (at first 2.43 to 2.46 Å away) move about 0.05 Å outwards, and its 3 nearest Sb (at first 2.59 to 2.62 Å away) move by under 0.05 Å on average. At a charge of −1, its 3 nearest S (at first 2.43 to 2.46 Å away) move about 0.05 Å outwards, and its 3 nearest Sb (at first 2.59 to 2.62 Å away) move about 0.1 Å inwards. At a charge of −2, with one unpaired electron and 50% of the atoms' spin on two Sb and two Ir, its 3 nearest S (at first 2.43 to 2.46 Å away) move about 0.05 Å outwards, and its 3 nearest Sb (at first 2.59 to 2.62 Å away) move about 0.1 Å inwards. At a charge of −3, its 3 nearest S (at first 2.43 to 2.46 Å away) move about 0.05 Å outwards, and its 3 nearest Sb (at first 2.59 to 2.62 Å away) move about 0.15 Å inwards.", "At a charge of 0 the defect can capture an electron from the conduction-band bottom, which frees 1.20 eV. The atoms then move, by 2.2 amu^½ Å in mass-weighted distance, and give 0.15 eV to phonons, so the emission peaks at 1.04 eV. Of that relaxation, 0.02 eV is the correction for the cell's size, mostly for the ions' polarisation beyond it. The motion and its forces are only those within the cell. By the forces that set off that motion, the phonons' mean energy is 20 meV, and so the Huang–Rhys factor is 7.7. That makes the band 0.13 eV wide at half its height in the cold, and 0.22 eV at 300 K. The two states' parabolas cross 1.8 eV up, which is the classical barrier to capture without light. Any error in HSE06's gap passes into these energies. Stiff modes rule the phonons' mean energy, so the Huang–Rhys factor is a lower bound. In our tests in GaN, this method's emission peaks were 0.15 to 0.9 eV too low.", "The energy at a charge of +1 turns on whether one of its orbitals shifts with a band edge from r²SCAN to HSE06, so neither that nor its levels are settled. A separate search, for the crystal's doping limits, found this defect lower, with a formation energy at the valence-band top of 1.52 eV at a charge of +1. So which charges are stable isn't settled, nor is any level or energy that this undercuts. Two or more of the vacancy's holes can bond the anions around it in many ways, and the search began from few of those. In our tests on cations' vacancies a wider one lowered some states by over 1 eV, and changed the stable charges of 25 of 38, mostly by adding a positive one low in the gap. So at the charges that hold that many holes the energy may be too high, and a stable charge or a level may be missing or wrong. Whether a charge more positive than 0 is stable isn't known, since that turns on an energy that this method can't give.", "These numbers aren't settled, and are only for information. The charges that came out stable are +1, 0, −1, −2 and −3. With the Fermi level at the valence-band top, the formation energy came out at 2.08 eV at a charge of +3, 1.72 eV at +2 and 1.70 eV at +1. Counted from the valence-band top, the runs put the level (+1/0) at 0.43 eV.", "With the Fermi level less than 0.03 eV below the conduction-band bottom its energy is below zero, so it would form until it had pushed the Fermi level back.", "Another form of this crystal is 4 meV per atom lower, so this one may be unstable to a distortion that this supercell can't hold."], "on_the_method": {"known_error": "This sort of defect wasn't checked systematically, but donors' levels deeper than 0.1 eV were 0.4 eV from measured ones on average, and anion vacancies' 0.6 eV; formation energies were 0.5 eV off for Schottky and Frenkel pairs, nearly all in halides, and a like calculation of neutral oxygen vacancies was 0.8 eV off."}}, "run_times": {"this_property": ["Our DFT code, r²SCAN single point (24 atoms, 24 k-points): 16 s on 4 vCPUs (AMD EPYC).", "Our DFT code, HSE06 single point with band energies (24 atoms, 75 k-points, bands at 6 k-points): 7.0 min on 32 vCPUs (AMD EPYC).", "Our DFT code, r²SCAN single point with band energies (24 atoms, 75 k-points, bands at 4 k-points): 9 s on 16 vCPUs (AMD EPYC).", "Our DFT code, r²SCAN DFPT Γ-point phonons, permittivity and Born charges with their ground state (24 atoms, 48 k-points, further k-points of its own for the field's response): 2.7 min on 16 vCPUs (AMD EPYC).", "pydefect, finite-size charge corrections, 27 runs: 1 to 3 s each on 4 vCPUs, summing to 58 s.", "Its runs, timed or not, include those on the perfect crystal, and any on an element, but not those behind its hull of competing phases."]}}